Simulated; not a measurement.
{"subject": "Segregation of O as an interstitial to the coincidence interface of RhAl(110) with O-terminated α-quartz SiO2(0001)", "series": ["Guests as interstitials at the coincidence interface of RhAl(110) with O-terminated α-quartz SiO2(0001), in which the guest changes", "O as an interstitial at the interfaces of RhAl (CsCl type), in which the other material or the faces that meet changes"], "method": "Plane-wave PAW r²SCAN, at a cutoff of 540 eV, with no spin–orbit coupling, zero-point energy or entropy. The periodic cell has 224 sites and one guest for every 1.25 nm² of the interface, 8.4 Å from its images. Its size is fixed, and its second interface, whose atoms are held, is 12.4 Å away across the RhAl. The learned potential PET-MAD proposed forms at the interface from 66 starts. r²SCAN relaxed 6 of those forms, mostly the likeliest to be lowest. The perfect crystal, in a cell of 128 sites, was searched likewise. The potential also started the guest on the host's sites, with that atom pushed into a hole or onto the face, and in further holes. Forms that DFT found lower from those are included. Throughout, the perfect crystal included, the guest is an added atom. It may prefer another sort of site, which isn't compared here. A guest beside a vacancy wasn't tried, and a large one may lie lower there. Nor was it tried on the sites of the SiO2 or inside that, where it may lie lower. Relaxations ran to 0.015 eV/Å, looser than the program's default, on 3 k-points with a Gaussian smearing of 0.25 eV. Each energy is a single point on 21 k-points, at a smearing of 0.15 eV, with a search for lower electronic states, extrapolated to no smearing. In those the program solves a few k-points and interpolates to the rest, which isn't its default, and the search's trials take a coarser mesh. The other cells' meshes are about as dense. The other methods are such single points on r²SCAN's lowest structures, scaled to their own volume of RhAl: PBEsol (510 eV, lengths × 0.9977) and RPBE (510 eV, lengths × 1.0142). Neighbours are an element's atoms up to 1.25 times as far as its nearest. A segregation energy is a form's energy less that of the guest's lowest form in the perfect crystal, so a negative one means that the interface binds it. The perfect crystal's lowest form was also relaxed in r²SCAN in a cell of 432 sites. That changes its lowest energy by -0.13 eV in r²SCAN, and the segregation energies count from there. PBEsol and RPBE take r²SCAN's change. Whether the guest would dissolve or precipitate isn't tested.", "known_errors": "In our tests on 6 cases at interfaces, twice the area moved the lowest segregation energy by 0.04 eV on average (8% of the mean size, and at most 0.11 eV), and the change in the work of separation by 0.07 eV on average (8% of the mean size, and at most 0.18 eV). Harder searches on other potentials found a form over 0.05 eV lower, in the bulk or at the interface, in none of 20 random cases, and on the faces in 4 of 20. None of those tests had a compound wire or SiO2. An added guest in a conducting compound has many forms. ", "lab_check": "Too few measurements could be compared to pass or fail our segregation energies at interfaces. Against the only one, a loosely measured enthalpy at Al's interface with Al₂O₃, r²SCAN bound the guest too weakly, by 57% of the measured size.", "clean_interface": {"method": "r²SCAN", "surface_cells_of_wire_and_partner": [10, 6], "angle_between_their_shortest_lattice_vectors_deg": 0.0, "wire_strain_percent": 0, "partner_principal_strains_percent": [0.9, -1.1], "wire_thickness_A": 12.4, "partner_thickness_A": 11.0, "wire_atoms_in_a_full_layer": 20, "wire_atoms_added_at_the_interface": 2, "wires_outer_layers": [{"atoms": 2, "spacing_from_the_partners_first_layer_A": 0.04}, {"atoms": 20, "spacing_from_the_partners_first_layer_A": 2.06}], "pairs_across_the_interface": {"Al-O": {"shortest_A": 1.72, "within_2.24_A": {"pairs_per_nm2": 12.8, "mean_A": 1.83}}, "Al-Si": {"shortest_A": 2.69, "within_2.78_A": {"pairs_per_nm2": 0.8, "mean_A": 2.69}}, "Rh-O": {"shortest_A": 2.26, "within_2.5_A": {"pairs_per_nm2": 2.4, "mean_A": 2.31}}, "Rh-Si": {"shortest_A": 3.27}}, "work_of_separation_J_m2": 5.13, "parted_face": "The faces keep the interface's own arrangement or number of atoms, so they aren't both perfect.", "work_of_adhesion_against_a_perfect_face_J_m2": 4.9, "work_of_parting_one_layer_within_the_wire_J_m2": 3.95, "bonds_that_the_partners_bare_face_formed_A": {"O-O": [1.37, 1.61, 1.61, 1.61, 1.62]}, "partner": "Every layer of it has distorted, by 0.22 to 1.19 Å.", "found_by": "learned potentials' searches over translations and the number of the wire's formula units, with the lowest forms relaxed in r²SCAN. The orientation and termination were chosen, and the interface was kept sharp.", "antisites": "The clean interface already has Rh on a site of the crystal's Al (1.0 Å from the plane). Sites here are named by their atoms in the clean cell. So a guest or vacancy in such an atom's place is really on the other sublattice, and its binding includes that antisite's removal, while the other element in its place restores the crystal's order."}, "in_the_perfect_crystal": [{"form": "interstitial", "r²SCAN": {"nearest_site_of_the_clean_cell_A": 1.49, "guest_to_neighbours_A": {"Al": [1.72, 1.72], "Rh": [2.31, 2.32, 2.32, 2.32]}, "guest_Voronoi_volume_A3": 9.2, "largest_move_of_the_host_A": 0.23, "guest_Bader_charge_e": -1.58}}], "at_the_interface": [{"form": "interstitial, 0.5 Å from the plane", "such_places_per_nm2": 0.8, "r²SCAN": {"nearest_site_of_the_clean_cell_A": 1.57, "guest_to_neighbours_A": {"Al": [1.77, 1.77], "Rh": [2.25, 2.29]}, "guest_Voronoi_volume_A3": 13.1, "largest_move_of_the_host_A": 0.84, "guest_Bader_charge_e": -1.49, "segregation_energy_eV": -2.76}}, {"form": "interstitial, 0.6 Å from the plane", "such_places_per_nm2": 0.8, "r²SCAN": {"nearest_site_of_the_clean_cell_A": 1.51, "guest_to_neighbours_A": {"Al": [1.75, 1.78], "Rh": [2.19, 2.21]}, "guest_Voronoi_volume_A3": 12.0, "largest_move_of_the_host_A": 0.31, "guest_Bader_charge_e": -1.5, "segregation_energy_eV": -2.71}}, {"form": "interstitial, 0.9 Å from the plane", "such_places_per_nm2": 0.8, "r²SCAN": {"nearest_site_of_the_clean_cell_A": 1.52, "guest_to_neighbours_A": {"Al": [1.76, 1.8], "Rh": [2.13, 2.32, 2.5]}, "guest_Voronoi_volume_A3": 10.4, "largest_move_of_the_host_A": 0.28, "guest_Bader_charge_e": -1.51, "segregation_energy_eV": -2.52}}, {"form": "interstitial, on the plane", "such_places_per_nm2": 0.8, "r²SCAN": {"nearest_site_of_the_clean_cell_A": 1.73, "guest_to_neighbours_A": {"Al": [1.78, 1.96], "Rh": [2.0, 2.07], "O": [2.37, 2.56, 2.83]}, "guest_Voronoi_volume_A3": 11.2, "largest_move_of_the_host_A": 0.35, "guest_Bader_charge_e": -1.39, "segregation_energy_eV": -2.47}}, {"form": "interstitial, 0.7 Å from the plane", "such_places_per_nm2": 0.8, "r²SCAN": {"nearest_site_of_the_clean_cell_A": 1.46, "guest_to_neighbours_A": {"Al": [1.73, 1.74], "Rh": [2.21, 2.24, 2.66]}, "guest_Voronoi_volume_A3": 11.6, "largest_move_of_the_host_A": 0.45, "guest_Bader_charge_e": -1.51, "segregation_energy_eV": -2.31}}, {"form": "interstitial, 1.1 Å from the plane", "such_places_per_nm2": 0.8, "r²SCAN": {"nearest_site_of_the_clean_cell_A": 1.49, "guest_to_neighbours_A": {"Al": [1.77, 1.77], "Rh": [2.19, 2.29, 2.31]}, "guest_Voronoi_volume_A3": 9.8, "largest_move_of_the_host_A": 0.47, "guest_Bader_charge_e": -1.51, "segregation_energy_eV": -2.26}}], "lowest_form": {"segregation_energy_eV": {"r²SCAN": -2.76, "PBEsol": -2.58, "RPBE": -2.32}, "agreement": "The methods agree on the sign. In r²SCAN, PBEsol and RPBE the interface binds the guest. They span 0.44 eV, or 16% of the largest."}, "cohesion": {"method": "The cell is parted between its two materials by 13 Å of vacuum, with a dipole correction, and relaxed. The change in the work of separation is the guest's energy on the faces less that in its lowest form at the interface (Rice and Wang's measure), so a positive one strengthens it and a negative one embrittles it. This is ideal brittle parting, with no plasticity, and it matters only as far as the guest gathers there. r²SCAN relaxed 7 of the potential's forms on the faces. The two materials stay joined at the cell's second interface.", "lab_check": "This sort missed its lab check, of the sign of a guest's effect on adhesion. With the guest in the lowest form that counted on either face, r²SCAN (in some cases r²SCAN+rVV10) had the right sign in 12 of 13 cases where it lowers a measured adhesion, and in 6 of 11 where it raises one (3 of 11 before we found values on oxides' faces unsound, and stopped counting them). With the guest kept on the wire's face those were 9 of 13 and 9 of 11. Most of the measurements are loose, and a bare face can be far more reactive than a real one.", "doubts": ["The bare oxygen-rich face is far more reactive than a real one, and the lowest way of pairing its oxygens wasn't searched for.", "Some of these results are doubtful; see the notes after them."], "with_the_guest_on_the_face_of_the_wire": {"form": "added, 1.1 Å beyond the outermost plane of the face of RhAl", "r²SCAN": {"guest_to_neighbours_A": {"Al": [1.72, 1.73]}, "largest_move_of_the_host_A": 1.79, "guest_Bader_charge_e": -1.7, "change_in_work_function_eV": 0.31, "segregation_energy_eV": -4.52}, "change_in_work_of_separation_eV_per_guest": {"r²SCAN": -1.76, "PBEsol": -1.77, "RPBE": -2.0}, "at_this_coverage": {"r²SCAN": {"J_m2": -0.22, "percent_of_the_clean_work": -4.4}}, "agreement": "The methods agree on the sign. In r²SCAN, PBEsol and RPBE it lowers the work of this parting, which may not be the easiest. They span 0.24 eV, or 12% of the largest."}, "with_the_guest_on_the_face_of_the_other_material": "No value is given. That parting may be the easier one.", "notes_on_the_results": {"doubts": ["In r²SCAN, PBEsol and RPBE, on the faces, the cell without the guest is magnetic, and the guest can change its moments.", "The clean RhAl parts more easily within itself, so this isn't where the joint would break, and its own atoms may also gain by staying on the other face.", "So its faces are metastable, and the value of a guest that disturbs them is unsure by up to about 2.0 eV."]}}, "structure": {"about": "The lowest form at the interface, relaxed in r²SCAN, in Å, from the guest outwards. The interface is normal to z.", "cell": [[0.0, 8.425, 0.0], [-14.893, 0.0, 0.0], [0.569, 0.2, 23.412]], "atoms": "O 0.00 0.00 0.00; Al -1.72 -0.03 -0.41; Al 1.72 0.05 -0.43; Rh 0.04 2.06 -0.89; Rh 0.06 -2.12 -0.86; O 2.25 -1.00 0.90; O -2.40 0.22 1.18; Rh 0.13 0.05 -2.88; O -1.02 -1.44 2.91; O -0.83 3.24 0.91; Si -2.43 -0.71 2.51; O 1.08 2.37 2.67; Al -1.39 -2.09 -2.80; Rh -2.92 -2.27 -0.83; Rh -2.98 2.19 -0.94; Al -1.41 2.13 -2.84; Al 1.60 -2.08 -2.80; Rh 3.07 -2.14 -0.85; Rh 3.11 2.09 -0.85; Al 1.62 2.13 -2.78; Si 3.22 -0.59 2.14; Rh -2.84 0.01 -2.81; O 2.32 0.16 3.26; Rh 3.09 0.02 -2.79; Si 0.32 3.65 2.01; O 1.40 -3.94 1.17; Si 1.53 1.42 3.89; Rh -4.41 0.00 -0.48; Al -1.40 4.19 -0.52; Al 1.63 -4.20 -0.55; O -3.52 -1.84 2.31; O 4.40 0.27 1.45; Al 4.70 0.05 -0.30; O -2.82 0.21 3.78; O 0.20 1.02 4.73; Si -0.84 -2.65 3.98; Rh 0.11 -4.21 -2.76; Al -1.38 0.02 -4.88; O 3.79 -1.93 2.81; Al 1.62 0.03 -4.86; O -0.43 -4.00 3.21; Rh 0.12 -2.09 -4.90; Rh 0.12 2.15 -4.91; O -3.32 2.80 3.26; Al -4.89 -2.23 1.36; Al -4.33 -2.08 -2.85; O 0.31 -2.35 5.08; Al -4.37 2.10 -2.89; Si -3.26 1.62 4.37; Al 4.61 -2.06 -2.74; Al 4.58 2.13 -2.81; Rh -2.87 -4.20 -2.87; Rh 3.11 -4.16 -2.81; O 4.70 3.45 0.98; O 2.55 2.11 4.96; O -2.23 -2.85 4.80; Rh -2.86 -2.08 -4.94; Al -4.44 4.14 -0.41; Rh -2.87 2.12 -4.95; Rh 3.11 -2.07 -4.90; Al 4.58 -4.12 -0.58; Rh 3.10 2.15 -4.91; Si -0.70 1.60 5.94; O -2.18 2.03 5.48; Rh -5.81 -2.19 -0.90; O -4.58 -4.07 1.43; Rh -5.88 2.17 -0.89; Si -4.73 3.35 2.72; O 2.76 -3.33 4.74; Si 4.15 -2.90 4.02; O -5.65 2.10 2.37; Rh -5.83 -0.01 -2.84; Rh 6.12 -2.07 -0.71; Rh 6.10 2.08 -0.86; Al -4.36 0.01 -4.89; Al -1.37 -4.19 -4.87; Si 1.72 -2.65 5.79; Al 1.61 -4.18 -4.85; Al 4.59 0.03 -4.86; Rh 6.07 0.02 -2.79; O 6.31 -2.07 1.52; O 2.24 -1.21 6.32; Rh 0.12 0.03 -6.95; O 4.98 1.20 4.78; O -6.18 -1.87 2.75; O -4.71 1.44 5.03; Si 5.76 3.59 2.18; O -0.79 0.47 7.08; Al -7.15 -0.03 -0.54; Si -3.35 -2.42 5.86; O -0.07 2.95 6.55; Si 3.89 1.82 5.80; O -4.73 -1.96 5.12; O 6.37 2.11 2.75; O -7.20 0.17 1.30; O 5.08 -4.13 3.46; O -2.85 -1.17 6.76; Al -1.37 -2.09 -7.04; Al -1.37 2.12 -7.03; Al 1.62 -2.08 -6.99; Al -7.07 2.00 1.42; O 5.03 -2.16 5.14; Al 1.60 2.14 -7.02; Rh -2.86 0.02 -7.00; Rh 3.10 0.05 -6.97; Si 7.25 -1.07 2.28; Si -5.87 -2.66 4.23; O 6.82 -0.31 3.65; Si 6.44 1.18 4.14; Rh -5.86 -4.19 -2.87; Al -4.37 -4.19 -4.90; O -5.42 -4.15 3.86; Rh 6.07 -4.17 -2.78; Al 4.59 -4.18 -4.86; Rh -5.86 -2.08 -4.95; Rh -5.85 2.13 -4.96; O 3.71 0.78 7.02; Si -1.80 -0.55 7.81; Rh 6.07 -2.07 -4.92; Rh 6.07 2.14 -4.91; O 1.58 -3.59 7.11; Rh 0.12 -4.18 -6.96; Al -7.33 2.12 -2.83; Si 2.97 -0.53 7.58; Al -7.38 -2.09 -2.81; O 7.23 3.84 1.43; Al -7.32 -4.16 -0.37; O 4.44 3.21 6.40; Al -4.37 -2.09 -7.03; O -3.63 -3.69 6.82; Al -4.35 2.13 -7.07; Si 0.73 3.63 7.76; Si -5.96 1.73 5.99; Rh -2.87 -4.19 -6.98; Al 4.57 -2.07 -7.03; Al 4.60 2.14 -7.02; O -0.89 -1.70 8.46; Rh 3.10 -4.18 -6.97; Al -7.34 0.02 -4.88; O 1.92 -0.07 8.73; O 1.65 2.54 8.49; Si 6.40 -2.32 5.96; Rh -5.85 0.04 -7.00; Al -1.38 0.03 -9.08; Al 1.60 0.02 -9.07; O -7.28 -2.69 4.95; Rh 6.07 0.03 -6.99; Rh 0.15 -2.09 -9.06; O 4.00 -1.57 8.25; O 7.55 1.81 5.12; Rh 0.12 2.12 -9.06; O -6.06 0.53 7.05; O -2.61 0.21 8.99; O -3.55 2.54 8.29; O -5.70 3.11 6.79; O 6.68 -0.90 6.67; Si -4.51 3.72 7.71; Rh -2.88 -2.11 -9.06; Al -7.33 -4.19 -4.89; Si 1.63 1.30 9.54; Rh -2.86 2.14 -9.12; Rh 3.10 -2.07 -9.06; O -0.31 4.21 8.87; Rh 3.11 2.15 -9.09; Si -0.79 -2.86 9.57; Si 5.37 3.74 7.61; Rh -5.85 -4.20 -7.01; Al -1.37 -4.21 -9.05; O 6.31 -3.51 7.04; Al -4.35 0.01 -9.10; Al 1.60 -4.18 -9.08; Rh 6.07 -4.17 -6.99; Al 4.55 0.03 -9.11; Si -3.25 1.57 9.54; Al -7.33 -2.07 -7.04; Al -7.34 2.13 -7.06; O 0.22 1.22 10.34; Si -7.10 -0.46 7.76; O -6.36 -1.81 8.21; O 6.27 2.53 8.17; Si 4.19 -2.64 9.46; O 4.46 -4.10 8.80; Al -4.36 -4.18 -9.13; Rh -5.85 -2.06 -9.09; O -2.20 -2.98 10.37; Al 4.57 -4.17 -9.12; Rh 0.11 -0.05 -11.03; Rh -5.84 2.11 -9.14; O 0.25 -2.43 10.79; O -5.14 -3.96 8.98; O 2.86 -2.81 10.37; Rh 6.07 -2.06 -9.09; O -2.23 2.25 10.68; O 2.76 1.59 10.68; Rh 6.07 2.14 -9.09; O -4.50 -1.62 10.06; Si -5.68 -2.53 9.48; Al -1.32 -2.08 -11.12; Rh -2.86 -0.15 -11.03; Rh 2.97 -0.14 -11.05; O 7.12 0.25 9.03; Al 1.65 2.17 -11.22; O -4.49 1.45 10.58; Al -7.32 0.04 -9.16; Rh 0.04 4.04 -11.03; Si 6.70 1.74 9.51; Al -0.67 2.20 11.58; O 5.39 -2.17 10.41; Al 1.98 -1.96 11.65; Al -3.41 -1.99 11.36; O 5.50 1.54 10.59; Rh -2.81 -4.24 -11.05; Rh 3.02 -4.20 -11.05; Al -4.32 2.17 -11.39; Al 4.60 -2.07 -11.30; Al 4.52 2.20 -11.34; Al -7.33 -4.19 -9.10; Rh -5.73 -0.09 -11.12; Rh 6.00 0.01 -11.06; O -7.00 2.47 10.29; O -6.69 -2.78 10.73; Rh -5.84 -4.22 -11.05; Rh 6.08 -4.25 -11.02; Al -7.36 -1.97 -11.23; Al -7.25 2.10 -11.42"}, "run_times": ["relaxations with the learned potential PET-MAD, which propose the guest's sites, 4 runs (128 to 224 atoms): 150 to 1,471 s each on 16 vCPUs (AMD EPYC).", "r²SCAN relaxation, 3 runs (128 to 129 atoms): 124 to 195 s each on 8 vCPUs (AMD EPYC).", "r²SCAN single point, with a search for lower electronic states, in the DFT code, 13 runs (128 to 225 atoms): 35 to 135 s each on one H200.", "r²SCAN single point, with a search for lower electronic states, in the DFT code (129 atoms): 347 s on 16 vCPUs (Intel Xeon).", "PBEsol stresses of the perfect crystal, for its lattice, in the DFT code (2 atoms): 10 s on 16 vCPUs (AMD EPYC).", "PBEsol single point, with a search for lower electronic states, in the DFT code, 6 runs (128 to 225 atoms): 21 to 78 s each on one H200.", "RPBE stresses of the perfect crystal, for its lattice, in the DFT code (2 atoms): 8 s on 16 vCPUs (AMD EPYC).", "RPBE single point, with a search for lower electronic states, in the DFT code, 6 runs (128 to 225 atoms): 27 to 81 s each on one H200.", "r²SCAN relaxation, 9 runs (224 to 225 atoms): 18 to 63 s each on one H200.", "r²SCAN relaxation, 9 runs (224 to 225 atoms): 259 to 998 s each on 16 vCPUs (AMD EPYC, Intel Xeon).", "r²SCAN relaxation, in which at least one calculation stopped for want of memory, 2 runs: 1,745 to 1,812 s each on 16 vCPUs (AMD EPYC).", "r²SCAN relaxation, 5 runs (224 to 433 atoms): 24 to 62 s each on one H100.", "r²SCAN single point, with a search for lower electronic states, in the DFT code, 5 runs (129 to 433 atoms): 37 to 179 s each on one H100.", "PBEsol single point, with a search for lower electronic states, in the DFT code (225 atoms): 86 s on one H100.", "RPBE single point, with a search for lower electronic states, in the DFT code (225 atoms): 77 s on one H100."]}